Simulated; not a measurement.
{"formula": "Ag2ZnAlS4", "space_group": "I-4", "property": "plasma frequency and Fermi velocity", "method": {"name": "r²SCAN", "program": "The DFT code and BoltzTraP2 26.3.1", "known_error": "In our tests on 28 metals, its plasma frequencies missed the measured ones by 13% in the median and were mostly too high, most of all in the magnets Fe and FeSn, at 1.7 and 2.6 times the measured."}, "notes": ["BoltzTraP2 interpolated the bands from 242 irreducible k-points. The sums over the Fermi surface are at 300 K, without spin–orbit coupling. The plasma frequency is Drude's, unscreened. All electrons are taken to have one mean free path λ, which isn't calculated. Correlations that make electrons heavier are left out."], "values": {"plasma_frequency_eV": 1.83, "rms_fermi_velocity_1e5_m_per_s": 1.85, "resistivity_times_mean_free_path_1e-16_ohm_m2": 29.5, "lowest_plasma_frequency_eV": 1.64, "highest_plasma_frequency_eV": 1.92, "resistivity_times_mean_free_path_along_best_axis_1e-16_ohm_m2": 25.9, "resistivity_times_mean_free_path_along_worst_axis_1e-16_ohm_m2": 40.9}, "structure": {"cell": {"a": 5.698, "c": 10.436}, "sites": [["Ag", "2a", 0, 0, 0], ["Ag", "2c", 0, 0.5, 0.25], ["Zn", "2b", 0, 0, 0.5], ["Al", "2d", 0, 0.5, 0.75], ["S", "8g", 0.2165, 0.2556, 0.6275]], "relaxed_in": "r²SCAN", "starting_structure": "a calculated one from the Alexandria database"}, "ground_state": {"method": "r²SCAN", "program": "dft", "energy_above_hull_meV_per_atom": 76, "magnetic_order": "none"}, "notes_on_the_results": {"notes": ["The plasma frequency is 1.92 eV in the ab plane and 1.64 along c, with a root mean square of 1.83. On their own k-mesh, these sums have 0.80 states per eV and atom at the Fermi level.", "The resistivity times λ is 25.9 × 10⁻¹⁶ Ω m² in the ab plane and 40.9 along c, with a harmonic mean of 29.5."]}, "run_times": {"this_property": ["r²SCAN single point with band energies (8 atoms, 245 k-points, bands at 67 k-points): 35 s on 4 vCPUs (Intel Xeon).", "r²SCAN single point with band energies, 2 runs (8 atoms, 245 k-points): 13 s (bands at 242 k-points) and 27 s (bands at 320 k-points) on 16 vCPUs.", "BoltzTraP2, band interpolation and Boltzmann transport, 2 runs (8 atoms, 3 bands): 2 s (67 irreducible k-points) and 3 s (242 irreducible k-points) on 4 vCPUs (Intel Xeon).", "Together these used 13 vCPU-minutes."]}}